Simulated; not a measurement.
{"material": "Pd₃Sn on InGaAs₂(110)", "family": "metallic compounds on III–V and II–VI semiconductors", "design": {"semiconductor": "InGaAs2", "face": "(110)", "contact": "Pd3Sn"}, "name": "Pd₃Sn on InGaAs₂(110)", "semiconductor": "InGaAs2", "semiconductor_face": "(110)", "contact": "Pd3Sn", "contact_structure": "relaxed from COD 9004160", "contact_space_group": "Pm-3m", "spin": "none, so any magnetic order is left out", "terminating_element": null, "segregated_element": null, "method": "Periodic cells of alternating semiconductor and contact, each with two interfaces and its own orientation of the contact, which takes the strain. The learned potential PET-MAD chose each cell's endings and arrangement. Our DFT code then relaxed all but the semiconductor's middle in r²SCAN (PAW, 480 eV). A barrier joins r²SCAN's Fermi level to the bulk's HSE06 band edges through the electrostatic potential in that middle, with spin–orbit coupling in the valence edge. It and the interface energy are means of the cell's two interfaces. The interface energy is against the bulk semiconductor and the strained contact, whose strain energy is the learned potential's, at the chemical potentials given, which are in the middle of any range that is left free, and against the pure element for any added atoms. That with no reservoir has each cell at the potentials that favour it least, of those that the two crystals allow with the difference between the two mixed elements held as given. A relaxation has settled once its forces are under 0.12 eV/Å and the next step promises under 0.03 eV, or once they are under 0.35 eV/Å and two steps have gained under 0.03 eV.", "check_against_measurements": {"summary": "This method failed its comparison with measurements on such contacts. Against 47 published barriers of cleanly laid contacts on III–V crystals, nearly all pure metals and two on an antimony-covered face, it was 0.30 eV off (root mean square), and 0.19 eV too low on average. The difference between two contacts on one crystal was 0.22 eV off, which is worse than the 0.17 eV of predicting none, though the difference between two semiconductors under one metal did beat that. These compounds, the ordered alloys and interface energies are unchecked. So these values are this method's, and aren't known to be a real contact's.", "properties": {}}, "notes": ["arsenic's chemical potential is against its layers as r²SCAN relaxed them, which lie much further apart than in grey arsenic", "every interface is clean and at 0 K; the search lets the outer 3 to 4 Å of each crystal mix, which for a reactive metal can take up most or all of the contact, as that may be only 11 Å thick", "the search is short and can miss the lowest arrangement, and the barriers have no image lowering or band bending", "the k-mesh is shifted to leave out the zone's centre, so states at a band's very edge aren't sampled; a negative barrier means that the Fermi level lies in the band, and its size is rough", "VASP supplied the band edges' small steps from the k-mesh to the true extrema, and the spin–orbit shift", "the two mixed elements' chemical potentials differ as the energies of formation of InAs and GaAs do, or as nearly as the contact allows", "InGaAs₂ is an ordered crystal, which stands for the alloy with equal parts"], "caution": "Some of these results are doubtful; see the notes after them.", "electron_barrier_eV": -0.04, "hole_barrier_eV": 0.56, "hse06_band_gap_eV": 0.52, "interface_energy_J_per_m2": 0.46, "interface_energy_with_no_reservoir_J_per_m2": 0.87, "values_are": "means over the cells", "cells_without_a_result": 0, "barrier_standard_error_eV": 0.07, "barrier_standard_error_is": "from the 0.14 eV by which such a contact's cells usually scatter", "chemical_potentials_against_the_elements_eV": {"In": -0.36, "Ga": -0.49, "As": -0.36, "Pd": -0.36, "Sn": -1.08}, "cells": [{"contact_face": "(110)", "contact_strains_percent": [4.6, 3.8], "area_angstrom2": 49.2, "formula": "As26Ga12In14Pd31Sn8", "electron_barrier_eV": 0.11, "hole_barrier_eV": 0.4, "interface_energy_J_per_m2": 0.24, "k_mesh": [4, 4, 1], "largest_force_eV_per_angstrom": 0.04, "relaxation_settled": true, "thickest_mixed_layer_angstrom": 0.0, "contact_atoms": 39, "contact_atoms_over_3.6_angstrom_from_the_semiconductors": 24, "structure_from_the_learned_potential": {"lattice_angstrom": [[4.154, 5.92, 0.0], [-4.154, 5.92, 0.0], [-0.008, 3.224, 39.941]], "species": ["Sn", "Sn", "Pd", "Pd", "Pd", "Pd", "Pd", "Pd", "Pd", "Pd", "In", "In", "As", "As", "As", "As", "Ga", "Ga", "As", "As", "In", "In", "Ga", "Ga", "As", "As", "As", "In", "As", "In", "Ga", "As", "Ga", "As", "As", "In", "As", "In", "Ga", "As", "Ga", "As", "As", "In", "As", "In", "Ga", "As", "Ga", "As", "As", "As", "In", "In", "Ga", "Ga", "As", "As", "As", "As", "In", "In", "Pd", "Pd", "Pd", "Pd", "Pd", "Sn", "Pd", "Pd", "Sn", "Pd", "Pd", "Pd", "Pd", "Pd", "Sn", "Pd", "Sn", "Pd", "Pd", "Pd", "Pd", "Pd", "Sn", "Pd", "Sn", "Pd", "Pd", "Pd", "Pd"], "cartesian_positions_angstrom": [[-2.067, 4.596, -17.106], [2.087, 4.598, -17.106], [2.088, 7.543, -17.003], [-2.066, 7.545, -17.002], [0.017, 6.064, -15.512], [0.004, 11.984, -15.511], [0.004, 2.994, -15.513], [0.015, 8.914, -15.513], [-2.068, 4.448, -14.465], [2.086, 4.421, -14.464], [-2.067, 7.495, -14.255], [2.087, 7.505, -14.252], [0.008, 10.638, -13.376], [0.012, 4.718, -13.376], [2.085, 7.298, -11.546], [-2.069, 7.297, -11.546], [0.007, 5.975, -11.211], [0.007, 11.895, -11.211], [0.005, 4.534, -9.259], [0.006, 10.454, -9.259], [-2.072, 8.882, -9.428], [2.082, 8.882, -9.427], [0.003, 5.942, -7.226], [0.002, 11.862, -7.226], [-2.074, 7.303, -7.311], [2.08, 7.303, -7.309], [0.0, 10.478, -5.193], [-2.077, 8.88, -5.193], [0.0, 4.557, -5.193], [-2.077, 2.96, -5.193], [-4.154, 5.92, -3.116], [-2.077, 7.283, -3.116], [0.0, 5.92, -3.116], [2.077, 7.283, -3.116], [0.0, 10.478, -1.038], [-2.077, 8.88, -1.038], [0.0, 4.557, -1.038], [-2.077, 2.96, -1.038], [-4.154, 5.92, 1.038], [-2.077, 7.283, 1.038], [0.0, 5.92, 1.038], [2.077, 7.283, 1.038], [0.0, 10.478, 3.116], [-2.077, 8.88, 3.116], [0.0, 4.557, 3.116], [-2.077, 2.96, 3.116], [-4.154, 5.92, 5.193], [-2.077, 7.283, 5.193], [0.0, 5.92, 5.193], [2.077, 7.283, 5.193], [-0.025, 10.438, 7.22], [0.02, 4.517, 7.221], [2.074, 8.899, 7.269], [-2.08, 8.823, 7.33], [-0.045, 11.816, 9.228], [0.044, 5.895, 9.23], [2.077, 7.341, 9.375], [-2.077, 7.196, 9.442], [-0.578, 10.77, 11.444], [0.582, 4.846, 11.444], [2.083, 7.906, 11.988], [-2.071, 7.778, 12.033], [-2.071, 4.869, 12.087], [-0.039, 9.226, 13.235], [0.048, 3.306, 13.239], [0.092, 6.343, 13.292], [-0.082, 0.423, 13.292], [2.081, 4.853, 14.704], [2.082, 7.824, 14.737], [-2.072, 7.831, 14.738], [-2.072, 4.864, 14.734], [0.018, 9.325, 16.043], [-0.011, 3.404, 16.045], [0.022, 0.421, 16.081], [-0.015, 6.341, 16.081], [-2.074, 4.853, 17.481], [2.082, 7.813, 17.435], [2.08, 4.857, 17.442], [-2.073, 7.816, 17.438], [-0.004, 0.398, 18.843], [0.01, 3.37, 18.819], [0.01, 6.318, 18.844], [-0.005, 9.29, 18.818], [2.08, 7.819, 20.152], [2.081, 4.85, 20.201], [-2.074, 7.806, 20.152], [-2.074, 4.85, 20.208], [-0.0, 9.292, 21.6], [0.0, 0.422, 21.618], [0.004, 3.371, 21.601], [0.003, 6.342, 21.618]]}, "structure_relaxed_in_r2scan": {"lattice_angstrom": [[4.154, 5.92, 0.0], [-4.154, 5.92, 0.0], [-0.008, 3.228, 39.913]], "species": ["Sn", "Sn", "Pd", "Pd", "Pd", "Pd", "Pd", "Pd", "Pd", "Pd", "In", "In", "As", "As", "As", "As", "Ga", "Ga", "As", "As", "In", "In", "Ga", "Ga", "As", "As", "As", "In", "As", "In", "Ga", "As", "Ga", "As", "As", "In", "As", "In", "Ga", "As", "Ga", "As", "As", "In", "As", "In", "Ga", "As", "Ga", "As", "As", "As", "In", "In", "Ga", "Ga", "As", "As", "As", "As", "In", "In", "Pd", "Pd", "Pd", "Pd", "Pd", "Sn", "Pd", "Pd", "Sn", "Pd", "Pd", "Pd", "Pd", "Pd", "Sn", "Pd", "Sn", "Pd", "Pd", "Pd", "Pd", "Pd", "Sn", "Pd", "Sn", "Pd", "Pd", "Pd", "Pd"], "cartesian_positions_angstrom": [[-2.064, 4.6, -17.114], [2.09, 4.603, -17.114], [2.09, 7.54, -16.988], [-2.064, 7.538, -16.995], [0.016, 6.103, -15.488], [0.009, 12.023, -15.488], [0.01, 3.02, -15.515], [0.015, 8.94, -15.515], [-2.065, 4.494, -14.482], [2.089, 4.481, -14.481], [-2.065, 7.536, -14.229], [2.089, 7.54, -14.225], [0.012, 10.603, -13.389], [0.013, 4.683, -13.389], [2.086, 7.269, -11.526], [-2.068, 7.269, -11.528], [0.009, 5.943, -11.227], [0.008, 11.863, -11.227], [0.007, 4.526, -9.258], [0.006, 10.446, -9.258], [-2.071, 8.867, -9.431], [2.084, 8.869, -9.43], [0.004, 5.934, -7.234], [0.004, 11.854, -7.234], [-2.074, 7.3, -7.305], [2.081, 7.3, -7.304], [0.0, 10.478, -5.193], [-2.077, 8.88, -5.193], [0.0, 4.557, -5.193], [-2.077, 2.96, -5.193], [-4.154, 5.92, -3.116], [-2.077, 7.283, -3.116], [0.0, 5.92, -3.116], [2.077, 7.283, -3.116], [0.0, 10.478, -1.038], [-2.077, 8.88, -1.038], [0.0, 4.557, -1.038], [-2.077, 2.96, -1.038], [-4.154, 5.92, 1.038], [-2.077, 7.283, 1.038], [0.0, 5.92, 1.038], [2.077, 7.283, 1.038], [0.0, 10.478, 3.116], [-2.077, 8.88, 3.116], [0.0, 4.557, 3.116], [-2.077, 2.96, 3.116], [-4.154, 5.92, 5.193], [-2.077, 7.283, 5.193], [0.0, 5.92, 5.193], [2.077, 7.283, 5.193], [-0.029, 10.446, 7.214], [0.031, 4.526, 7.214], [2.078, 8.912, 7.261], [-2.076, 8.808, 7.34], [-0.063, 11.82, 9.233], [0.068, 5.899, 9.233], [2.08, 7.359, 9.355], [-2.074, 7.186, 9.442], [-0.56, 10.754, 11.437], [0.571, 4.834, 11.436], [2.082, 7.901, 11.976], [-2.072, 7.762, 12.037], [-2.072, 4.853, 12.163], [-0.048, 9.203, 13.232], [0.058, 3.283, 13.232], [0.113, 6.343, 13.303], [-0.103, 0.424, 13.303], [2.082, 4.845, 14.704], [2.082, 7.845, 14.75], [-2.072, 7.814, 14.764], [-2.072, 4.877, 14.79], [0.022, 9.341, 16.034], [-0.012, 3.42, 16.034], [0.015, 0.434, 16.095], [-0.005, 6.354, 16.095], [-2.072, 4.869, 17.5], [2.082, 7.811, 17.436], [2.082, 4.863, 17.44], [-2.072, 7.821, 17.446], [-0.01, 0.399, 18.855], [0.015, 3.368, 18.799], [0.02, 6.319, 18.855], [-0.005, 9.288, 18.798], [2.082, 7.82, 20.141], [2.082, 4.845, 20.183], [-2.072, 7.804, 20.143], [-2.072, 4.839, 20.199], [0.004, 9.3, 21.585], [0.004, 0.424, 21.621], [0.006, 3.379, 21.586], [0.006, 6.344, 21.621]]}}, {"contact_face": "(100)", "contact_strains_percent": [4.6, -2.1], "area_angstrom2": 98.4, "formula": "As48Ga24In24Pd68Sn18", "electron_barrier_eV": -0.06, "hole_barrier_eV": 0.58, "interface_energy_J_per_m2": 0.49, "rough_electron_barriers_at_the_semiconductors_upper_and_lower_faces_from_the_field_in_its_middle_eV": [0.14, -0.26], "k_mesh": [4, 2, 1], "largest_force_eV_per_angstrom": 0.077, "relaxation_settled": true, "thickest_mixed_layer_angstrom": 2.4, "contact_atoms": 86, "contact_atoms_over_3.6_angstrom_from_the_semiconductors": 49, "structure_from_the_learned_potential": {"lattice_angstrom": [[0.0, 5.92, 0.0], [-16.617, 0.0, 0.0], [7.713, -0.274, 38.619]], "species": ["Pd", "Pd", "Pd", "Pd", "Pd", "Sn", "Sn", "Sn", "Sn", "Sn", "Sn", "Pd", "Pd", "Pd", "Pd", "Pd", "Pd", "Pd", "Pd", "Pd", "Pd", "Pd", "Pd", "Pd", "As", "As", "Ga", "Ga", "Ga", "Ga", "Pd", "As", "As", "As", "As", "As", "In", "In", "As", "In", "In", "Ga", "Ga", "Ga", "Ga", "As", "As", "As", "As", "As", "In", "As", "In", "As", "In", "As", "In", "Ga", "As", "Ga", "As", "Ga", "As", "Ga", "As", "As", "In", "As", "In", "As", "In", "As", "In", "Ga", "As", "Ga", "As", "Ga", "As", "Ga", "As", "As", "In", "As", "In", "As", "In", "As", "In", "Ga", "As", "Ga", "As", "Ga", "As", "Ga", "As", "As", "As", "As", "As", "In", "In", "In", "In", "Ga", "Ga", "As", "Ga", "Ga", "As", "As", "As", "Pd", "Pd", "As", "As", "As", "As", "In", "In", "Pd", "In", "Pd", "In", "Pd", "Pd", "Pd", "Pd", "Pd", "Pd", "Pd", "Pd", "Pd", "Sn", "Pd", "Sn", "Pd", "Sn", "Pd", "Pd", "Sn", "Pd", "Pd", "Sn", "Sn", "Pd", "Pd", "Pd", "Pd", "Pd", "Pd", "Pd", "Pd", "Pd", "Pd", "Pd", "Pd", "Pd", "Pd", "Pd", "Pd", "Pd", "Pd", "Sn", "Sn", "Sn", "Sn", "Sn", "Sn", "Pd", "Pd", "Pd", "Pd", "Pd", "Pd", "Pd", "Pd", "Pd", "Pd", "Pd", "Pd"], "cartesian_positions_angstrom": [[-15.231, 2.038, -15.447], [-9.787, 1.991, -15.398], [-12.524, 4.89, -15.386], [-6.944, 4.898, -15.287], [-1.477, 4.836, -15.29], [-12.514, 2.014, -15.348], [-9.761, 4.894, -15.327], [-6.963, 1.974, -15.296], [-15.275, 4.848, -15.338], [-1.463, 2.006, -15.314], [-4.219, 4.89, -15.267], [-4.223, 1.984, -15.205], [-16.637, 0.522, -13.538], [-13.869, 0.498, -13.459], [-8.426, 0.5, -13.418], [-8.41, 3.404, -13.377], [-11.163, 0.476, -13.383], [-11.166, 3.478, -13.336], [-16.616, 3.34, -13.327], [-13.882, 3.419, -13.292], [-2.782, 0.392, -13.233], [-5.681, 0.397, -13.177], [-2.787, 3.471, -13.128], [-5.648, 3.477, -13.124], [-9.834, 1.948, -11.97], [-15.197, 1.822, -11.905], [-12.54, 5.013, -11.841], [-1.125, 4.966, -11.857], [-7.351, 4.948, -11.782], [-4.22, 4.95, -11.622], [-15.219, 5.169, -11.376], [-2.988, 1.862, -11.353], [-5.42, 1.891, -11.33], [-8.251, 4.633, -9.446], [-12.456, 4.469, -9.418], [-0.087, 4.684, -9.398], [-10.288, 2.924, -9.502], [-14.64, 2.95, -9.489], [-4.154, 4.6, -9.184], [-2.082, 3.003, -9.134], [-6.245, 3.032, -9.066], [-12.456, 5.896, -7.321], [-8.335, 5.899, -7.277], [-16.576, 5.927, -7.238], [-4.146, 5.983, -7.182], [-10.378, 1.37, -7.356], [-14.532, 1.378, -7.358], [-6.255, 1.3, -7.186], [-2.04, 1.32, -7.198], [-12.462, 4.557, -5.193], [-14.54, 2.96, -5.193], [-8.308, 4.557, -5.193], [-10.385, 2.96, -5.193], [-4.154, 4.557, -5.193], [-6.231, 2.96, -5.193], [-16.617, 4.557, -5.193], [-2.077, 2.96, -5.193], [-12.462, 0.0, -3.116], [-14.54, 1.363, -3.116], [-8.308, 0.0, -3.116], [-10.385, 1.363, -3.116], [-4.154, 0.0, -3.116], [-6.231, 1.363, -3.116], [-16.617, 0.0, -3.116], [-2.077, 1.363, -3.116], [-12.462, 4.557, -1.038], [-14.54, 2.96, -1.038], [-8.308, 4.557, -1.038], [-10.385, 2.96, -1.038], [-4.154, 4.557, -1.038], [-6.231, 2.96, -1.038], [-16.617, 4.557, -1.038], [-2.077, 2.96, -1.038], [-12.462, 0.0, 1.038], [-14.54, 1.363, 1.038], [-8.308, 0.0, 1.038], [-10.385, 1.363, 1.038], [-4.154, 0.0, 1.038], [-6.231, 1.363, 1.038], [-16.617, 0.0, 1.038], [-2.077, 1.363, 1.038], [-12.462, 4.557, 3.116], [-14.54, 2.96, 3.116], [-8.308, 4.557, 3.116], [-10.385, 2.96, 3.116], [-4.154, 4.557, 3.116], [-6.231, 2.96, 3.116], [-16.617, 4.557, 3.116], [-2.077, 2.96, 3.116], [-12.462, 0.0, 5.193], [-14.54, 1.363, 5.193], [-8.308, 0.0, 5.193], [-10.385, 1.363, 5.193], [-4.154, 0.0, 5.193], [-6.231, 1.363, 5.193], [-16.617, 0.0, 5.193], [-2.077, 1.363, 5.193], [-12.52, 4.505, 7.191], [-8.232, 4.52, 7.211], [-0.007, 4.509, 7.237], [-4.182, 4.512, 7.253], [-10.374, 3.067, 7.209], [-2.091, 2.919, 7.346], [-14.576, 2.892, 7.309], [-6.216, 2.851, 7.384], [-12.501, 5.937, 9.158], [-8.205, 5.936, 9.193], [-10.364, 1.294, 9.156], [-0.002, 5.902, 9.244], [-4.243, 5.942, 9.239], [-2.097, 1.286, 9.465], [-14.549, 1.358, 9.426], [-6.251, 1.437, 9.65], [-10.524, 3.624, 10.407], [-14.18, 3.288, 10.832], [-8.545, 4.739, 11.418], [-16.257, 4.651, 11.464], [-4.384, 4.712, 11.461], [-12.326, 4.853, 11.483], [-10.354, 1.443, 11.802], [-2.046, 1.712, 12.107], [-2.036, 4.55, 12.198], [-6.475, 1.644, 12.56], [-6.441, 4.64, 12.765], [-14.252, 1.636, 12.882], [-14.327, 4.826, 13.049], [-4.156, 3.015, 13.209], [-11.924, 3.169, 13.297], [-8.789, 3.132, 13.288], [-0.004, 3.068, 13.336], [-3.985, 6.163, 13.379], [-0.149, 6.177, 13.41], [-8.757, 6.12, 13.451], [-11.893, 6.152, 13.553], [-2.032, 4.661, 15.075], [-2.05, 1.772, 15.105], [-10.338, 1.751, 15.32], [-10.342, 4.554, 15.342], [-7.559, 4.585, 15.404], [-7.522, 1.752, 15.389], [-13.174, 1.777, 15.469], [-13.124, 4.585, 15.501], [-4.888, 4.566, 15.418], [-15.83, 4.634, 15.507], [-4.819, 1.717, 15.515], [-15.904, 1.707, 15.587], [-3.389, 3.168, 17.321], [-0.684, 6.122, 17.336], [-8.97, 3.166, 17.41], [-6.198, 6.122, 17.34], [-14.504, 3.166, 17.506], [-11.717, 6.132, 17.314], [-6.2, 3.154, 17.457], [-3.381, 6.107, 17.234], [-11.715, 3.171, 17.449], [-8.973, 6.121, 17.28], [-0.691, 3.191, 17.374], [-14.49, 6.137, 17.424], [-4.759, 4.7, 19.283], [-2.041, 1.663, 19.315], [-10.354, 4.717, 19.362], [-7.614, 1.616, 19.336], [-15.9, 4.682, 19.375], [-13.093, 1.638, 19.39], [-4.781, 1.649, 19.3], [-2.032, 4.668, 19.349], [-10.348, 1.641, 19.366], [-7.598, 4.686, 19.33], [-15.909, 1.667, 19.373], [-13.101, 4.676, 19.387], [-3.424, 3.172, 21.25], [-0.65, 6.126, 21.36], [-8.977, 3.169, 21.264], [-6.186, 6.114, 21.293], [-14.497, 3.154, 21.328], [-11.736, 6.123, 21.416], [-6.182, 3.182, 21.184], [-3.424, 6.13, 21.312], [-11.745, 3.16, 21.319], [-8.969, 6.109, 21.395], [-0.648, 3.174, 21.315], [-14.495, 6.132, 21.381]]}, "structure_relaxed_in_r2scan": {"lattice_angstrom": [[0.0, 5.92, 0.0], [-16.617, 0.0, 0.0], [7.709, -0.292, 38.623]], "species": ["Pd", "Pd", "Pd", "Pd", "Pd", "Sn", "Sn", "Sn", "Sn", "Sn", "Sn", "Pd", "Pd", "Pd", "Pd", "Pd", "Pd", "Pd", "Pd", "Pd", "Pd", "Pd", "Pd", "Pd", "As", "As", "Ga", "Ga", "Ga", "Ga", "Pd", "As", "As", "As", "As", "As", "In", "In", "As", "In", "In", "Ga", "Ga", "Ga", "Ga", "As", "As", "As", "As", "As", "In", "As", "In", "As", "In", "As", "In", "Ga", "As", "Ga", "As", "Ga", "As", "Ga", "As", "As", "In", "As", "In", "As", "In", "As", "In", "Ga", "As", "Ga", "As", "Ga", "As", "Ga", "As", "As", "In", "As", "In", "As", "In", "As", "In", "Ga", "As", "Ga", "As", "Ga", "As", "Ga", "As", "As", "As", "As", "As", "In", "In", "In", "In", "Ga", "Ga", "As", "Ga", "Ga", "As", "As", "As", "Pd", "Pd", "As", "As", "As", "As", "In", "In", "Pd", "In", "Pd", "In", "Pd", "Pd", "Pd", "Pd", "Pd", "Pd", "Pd", "Pd", "Pd", "Sn", "Pd", "Sn", "Pd", "Sn", "Pd", "Pd", "Sn", "Pd", "Pd", "Sn", "Sn", "Pd", "Pd", "Pd", "Pd", "Pd", "Pd", "Pd", "Pd", "Pd", "Pd", "Pd", "Pd", "Pd", "Pd", "Pd", "Pd", "Pd", "Pd", "Sn", "Sn", "Sn", "Sn", "Sn", "Sn", "Pd", "Pd", "Pd", "Pd", "Pd", "Pd", "Pd", "Pd", "Pd", "Pd", "Pd", "Pd"], "cartesian_positions_angstrom": [[-15.235, 2.051, -15.454], [-9.785, 2.015, -15.408], [-12.523, 4.898, -15.418], [-6.943, 4.897, -15.292], [-1.477, 4.838, -15.304], [-12.519, 2.007, -15.364], [-9.766, 4.912, -15.354], [-6.95, 1.982, -15.302], [-15.267, 4.879, -15.39], [-1.47, 1.993, -15.317], [-4.215, 4.885, -15.276], [-4.218, 2.014, -15.259], [-16.615, 0.498, -13.538], [-13.857, 0.497, -13.456], [-8.428, 0.499, -13.43], [-8.412, 3.432, -13.397], [-11.159, 0.467, -13.395], [-11.172, 3.495, -13.372], [-16.628, 3.382, -13.382], [-13.884, 3.47, -13.353], [-2.777, 0.405, -13.243], [-5.672, 0.407, -13.187], [-2.778, 3.46, -13.108], [-5.654, 3.472, -13.112], [-9.842, 1.964, -12.013], [-15.192, 1.897, -11.99], [-12.531, 5.006, -11.856], [-1.119, 4.974, -11.87], [-7.343, 4.961, -11.804], [-4.209, 4.963, -11.605], [-15.202, 5.173, -11.295], [-2.988, 1.845, -11.3], [-5.404, 1.881, -11.29], [-8.254, 4.643, -9.444], [-12.454, 4.433, -9.422], [-0.135, 4.663, -9.383], [-10.265, 2.91, -9.53], [-14.674, 2.94, -9.504], [-4.168, 4.602, -9.147], [-2.113, 3.001, -9.1], [-6.254, 3.038, -9.054], [-12.453, 5.884, -7.342], [-8.338, 5.891, -7.281], [-16.579, 5.915, -7.25], [-4.152, 5.988, -7.174], [-10.379, 1.372, -7.362], [-14.532, 1.373, -7.36], [-6.266, 1.301, -7.175], [-2.044, 1.311, -7.176], [-12.462, 4.557, -5.193], [-14.54, 2.96, -5.193], [-8.308, 4.557, -5.193], [-10.385, 2.96, -5.193], [-4.154, 4.557, -5.193], [-6.231, 2.96, -5.193], [-16.617, 4.557, -5.193], [-2.077, 2.96, -5.193], [-12.462, 0.0, -3.116], [-14.54, 1.363, -3.116], [-8.308, 0.0, -3.116], [-10.385, 1.363, -3.116], [-4.154, 0.0, -3.116], [-6.231, 1.363, -3.116], [-16.617, 0.0, -3.116], [-2.077, 1.363, -3.116], [-12.462, 4.557, -1.038], [-14.54, 2.96, -1.038], [-8.308, 4.557, -1.038], [-10.385, 2.96, -1.038], [-4.154, 4.557, -1.038], [-6.231, 2.96, -1.038], [-16.617, 4.557, -1.038], [-2.077, 2.96, -1.038], [-12.462, 0.0, 1.038], [-14.54, 1.363, 1.038], [-8.308, 0.0, 1.038], [-10.385, 1.363, 1.038], [-4.154, 0.0, 1.038], [-6.231, 1.363, 1.038], [-16.617, 0.0, 1.038], [-2.077, 1.363, 1.038], [-12.462, 4.557, 3.116], [-14.54, 2.96, 3.116], [-8.308, 4.557, 3.116], [-10.385, 2.96, 3.116], [-4.154, 4.557, 3.116], [-6.231, 2.96, 3.116], [-16.617, 4.557, 3.116], [-2.077, 2.96, 3.116], [-12.462, 0.0, 5.193], [-14.54, 1.363, 5.193], [-8.308, 0.0, 5.193], [-10.385, 1.363, 5.193], [-4.154, 0.0, 5.193], [-6.231, 1.363, 5.193], [-16.617, 0.0, 5.193], [-2.077, 1.363, 5.193], [-12.515, 4.525, 7.185], [-8.232, 4.532, 7.201], [-0.005, 4.528, 7.253], [-4.177, 4.516, 7.26], [-10.371, 3.077, 7.199], [-2.082, 2.921, 7.365], [-14.57, 2.917, 7.291], [-6.219, 2.861, 7.385], [-12.49, 5.97, 9.158], [-8.226, 5.948, 9.197], [-10.361, 1.317, 9.11], [0.027, 5.922, 9.288], [-4.252, 5.939, 9.272], [-2.094, 1.277, 9.459], [-14.529, 1.392, 9.394], [-6.266, 1.444, 9.636], [-10.571, 3.556, 10.435], [-14.151, 3.296, 10.828], [-8.614, 4.72, 11.375], [-16.241, 4.626, 11.484], [-4.401, 4.704, 11.486], [-12.306, 4.865, 11.438], [-10.352, 1.395, 11.799], [-2.053, 1.736, 12.094], [-2.039, 4.535, 12.246], [-6.492, 1.647, 12.563], [-6.479, 4.664, 12.769], [-14.245, 1.636, 12.876], [-14.295, 4.832, 13.062], [-4.183, 2.996, 13.203], [-11.926, 3.173, 13.302], [-8.802, 3.127, 13.294], [-0.001, 3.043, 13.353], [-3.986, 6.182, 13.382], [-0.157, 6.188, 13.408], [-8.774, 6.092, 13.471], [-11.877, 6.136, 13.577], [-2.03, 4.656, 15.148], [-2.05, 1.776, 15.139], [-10.344, 1.752, 15.332], [-10.35, 4.521, 15.377], [-7.551, 4.576, 15.417], [-7.533, 1.762, 15.384], [-13.175, 1.799, 15.472], [-13.129, 4.587, 15.528], [-4.851, 4.555, 15.413], [-15.855, 4.626, 15.505], [-4.817, 1.736, 15.536], [-15.912, 1.73, 15.609], [-3.388, 3.172, 17.35], [-0.689, 6.126, 17.321], [-8.97, 3.162, 17.425], [-6.193, 6.111, 17.308], [-14.506, 3.174, 17.52], [-11.717, 6.145, 17.299], [-6.201, 3.163, 17.454], [-3.38, 6.116, 17.222], [-11.722, 3.165, 17.475], [-8.969, 6.121, 17.255], [-0.688, 3.191, 17.401], [-14.495, 6.134, 17.406], [-4.765, 4.718, 19.278], [-2.038, 1.643, 19.306], [-10.353, 4.735, 19.352], [-7.611, 1.597, 19.318], [-15.904, 4.704, 19.371], [-13.097, 1.612, 19.395], [-4.785, 1.644, 19.297], [-2.036, 4.681, 19.362], [-10.346, 1.631, 19.359], [-7.6, 4.69, 19.341], [-15.907, 1.66, 19.382], [-13.102, 4.682, 19.396], [-3.424, 3.169, 21.23], [-0.649, 6.128, 21.373], [-8.977, 3.163, 21.247], [-6.183, 6.121, 21.288], [-14.502, 3.161, 21.309], [-11.735, 6.112, 21.423], [-6.18, 3.177, 21.166], [-3.421, 6.132, 21.312], [-11.732, 3.152, 21.297], [-8.972, 6.11, 21.392], [-0.643, 3.17, 21.302], [-14.5, 6.123, 21.393]]}}, {"contact_face": "(100)", "contact_strains_percent": [3.8, -1.4], "area_angstrom2": 98.4, "formula": "As55Ga29In28Pd68Sn18", "electron_barrier_eV": -0.18, "hole_barrier_eV": 0.7, "interface_energy_J_per_m2": 0.61, "rough_electron_barriers_at_the_semiconductors_upper_and_lower_faces_from_the_field_in_its_middle_eV": [-0.11, -0.26], "k_mesh": [4, 2, 1], "largest_force_eV_per_angstrom": 0.04, "relaxation_settled": true, "thickest_mixed_layer_angstrom": 0.5, "contact_atoms": 86, "contact_atoms_over_3.6_angstrom_from_the_semiconductors": 55, "structure_from_the_learned_potential": {"lattice_angstrom": [[8.308, 0.0, 0.0], [0.0, 11.84, 0.0], [-4.149, -2.988, 42.641]], "species": ["Pd", "Pd", "Pd", "Pd", "Sn", "Sn", "Pd", "Sn", "Pd", "Sn", "Sn", "Sn", "Pd", "Pd", "Pd", "Pd", "Pd", "Pd", "Pd", "Pd", "Pd", "Pd", "Pd", "Pd", "As", "As", "As", "As", "In", "In", "In", "In", "Pd", "Pd", "Ga", "As", "Ga", "As", "Ga", "Ga", "As", "As", "As", "As", "As", "As", "In", "In", "In", "In", "Ga", "Ga", "Ga", "Ga", "As", "As", "As", "As", "As", "In", "As", "In", "As", "In", "As", "In", "Ga", "As", "Ga", "As", "Ga", "As", "Ga", "As", "As", "In", "As", "In", "As", "In", "As", "In", "Ga", "As", "Ga", "As", "Ga", "As", "Ga", "As", "As", "In", "As", "In", "As", "In", "As", "In", "Ga", "As", "Ga", "As", "Ga", "As", "Ga", "As", "As", "As", "As", "As", "In", "In", "In", "In", "Ga", "Ga", "Ga", "Ga", "As", "As", "As", "As", "As", "As", "In", "As", "As", "In", "In", "In", "Ga", "Ga", "Ga", "As", "Ga", "Ga", "As", "As", "Pd", "Pd", "Pd", "Pd", "Pd", "Pd", "Pd", "Pd", "Pd", "Pd", "Pd", "Pd", "Sn", "Sn", "Pd", "Pd", "Sn", "Pd", "Pd", "Pd", "Pd", "Sn", "Sn", "Sn", "Pd", "Pd", "Pd", "Pd", "Pd", "Pd", "Pd", "Pd", "Pd", "Pd", "Pd", "Pd", "Pd", "Sn", "Pd", "Sn", "Pd", "Sn", "Pd", "Sn", "Pd", "Sn", "Pd", "Sn", "Pd", "Pd", "Pd", "Pd", "Pd", "Pd", "Pd", "Pd", "Pd", "Pd", "Pd", "Pd"], "cartesian_positions_angstrom": [[5.226, 10.418, -17.492], [1.027, 10.446, -17.49], [5.242, 2.66, -17.485], [5.245, 6.586, -17.499], [3.155, 4.571, -17.502], [7.315, 4.602, -17.504], [1.102, 2.684, -17.45], [3.116, 8.546, -17.5], [1.049, 6.59, -17.457], [3.12, 0.644, -17.45], [7.277, 8.536, -17.457], [7.294, 0.661, -17.44], [5.194, 0.604, -15.609], [3.154, 6.542, -15.593], [1.042, 0.621, -15.554], [7.277, 6.534, -15.505], [3.087, 10.44, -15.477], [3.169, 2.654, -15.449], [7.344, 2.682, -15.496], [5.216, 4.581, -15.444], [5.172, 8.532, -15.401], [7.247, 10.538, -15.4], [0.982, 8.551, -15.347], [1.095, 4.689, -15.282], [5.105, 10.631, -13.937], [3.234, 4.743, -13.838], [0.931, 10.717, -13.823], [7.466, 4.86, -13.652], [5.342, 2.446, -13.7], [1.049, 2.518, -13.68], [3.032, 8.314, -13.602], [7.273, 8.438, -13.575], [3.197, 0.533, -13.463], [5.184, 6.454, -13.444], [0.086, 11.73, -11.473], [6.346, 1.35, -11.488], [8.25, 5.845, -11.397], [1.999, 1.436, -11.457], [4.349, 11.793, -11.387], [3.943, 5.814, -11.398], [1.992, 7.279, -11.401], [6.292, 7.341, -11.381], [8.282, 10.482, -9.348], [4.082, 10.478, -9.35], [4.238, 4.522, -9.353], [0.039, 4.542, -9.322], [6.312, 2.91, -9.38], [2.016, 8.861, -9.334], [2.132, 2.996, -9.326], [6.181, 8.947, -9.3], [4.167, 5.917, -7.262], [-0.002, 11.846, -7.256], [4.151, 11.852, -7.252], [0.006, 5.922, -7.251], [6.234, 7.284, -7.285], [2.08, 1.364, -7.286], [6.232, 1.361, -7.28], [2.086, 7.274, -7.268], [0.0, 10.478, -5.193], [6.231, 8.88, -5.193], [0.0, 4.557, -5.193], [6.231, 2.96, -5.193], [4.154, 10.478, -5.193], [2.077, 8.88, -5.193], [4.154, 4.557, -5.193], [2.077, 2.96, -5.193], [0.0, 0.0, -3.116], [6.231, 7.283, -3.116], [0.0, 5.92, -3.116], [6.231, 1.363, -3.116], [4.154, 0.0, -3.116], [2.077, 7.283, -3.116], [4.154, 5.92, -3.116], [2.077, 1.363, -3.116], [0.0, 10.478, -1.038], [6.231, 8.88, -1.038], [0.0, 4.557, -1.038], [6.231, 2.96, -1.038], [4.154, 10.478, -1.038], [2.077, 8.88, -1.038], [4.154, 4.557, -1.038], [2.077, 2.96, -1.038], [0.0, 0.0, 1.038], [6.231, 7.283, 1.038], [0.0, 5.92, 1.038], [6.231, 1.363, 1.038], [4.154, 0.0, 1.038], [2.077, 7.283, 1.038], [4.154, 5.92, 1.038], [2.077, 1.363, 1.038], [0.0, 10.478, 3.116], [6.231, 8.88, 3.116], [0.0, 4.557, 3.116], [6.231, 2.96, 3.116], [4.154, 10.478, 3.116], [2.077, 8.88, 3.116], [4.154, 4.557, 3.116], [2.077, 2.96, 3.116], [0.0, 0.0, 5.193], [6.231, 7.283, 5.193], [0.0, 5.92, 5.193], [6.231, 1.363, 5.193], [4.154, 0.0, 5.193], [2.077, 7.283, 5.193], [4.154, 5.92, 5.193], [2.077, 1.363, 5.193], [0.009, 4.552, 7.259], [4.158, 4.551, 7.26], [8.295, 10.464, 7.265], [4.138, 10.464, 7.265], [6.217, 8.881, 7.269], [6.234, 2.959, 7.271], [2.065, 8.876, 7.273], [2.08, 2.95, 7.279], [0.008, 5.933, 9.302], [4.161, 5.924, 9.308], [8.283, 11.821, 9.328], [4.149, 11.816, 9.331], [6.197, 1.337, 9.344], [2.047, 1.317, 9.354], [6.25, 7.28, 9.367], [2.101, 7.282, 9.376], [8.196, 4.558, 11.328], [4.092, 4.551, 11.349], [2.0, 2.938, 11.399], [0.062, 10.521, 11.451], [4.226, 10.525, 11.461], [6.266, 8.857, 11.462], [2.116, 8.868, 11.47], [6.15, 2.86, 11.471], [3.369, 5.318, 13.592], [7.513, 5.294, 13.594], [7.168, 1.742, 13.646], [2.998, 1.797, 13.668], [5.038, 11.332, 13.693], [0.813, 11.326, 13.7], [1.191, 7.643, 13.746], [5.355, 7.643, 13.749], [1.226, 5.491, 15.043], [0.958, 1.64, 15.036], [5.386, 5.496, 15.052], [5.123, 1.641, 15.1], [3.0, 11.518, 15.136], [3.238, 7.464, 15.13], [7.393, 7.46, 15.144], [7.143, 11.521, 15.207], [1.046, 9.492, 15.335], [5.209, 9.491, 15.338], [3.18, 3.574, 15.342], [7.325, 3.572, 15.368], [3.131, 9.507, 17.191], [7.291, 9.489, 17.211], [1.121, 7.431, 17.21], [1.096, 3.578, 17.242], [7.256, 1.593, 17.265], [5.267, 7.431, 17.216], [5.23, 3.595, 17.25], [5.126, 11.534, 17.227], [0.998, 11.542, 17.22], [3.189, 5.558, 17.28], [3.108, 1.589, 17.292], [7.346, 5.56, 17.283], [3.117, 11.45, 19.232], [5.22, 9.497, 19.149], [3.164, 7.546, 19.2], [5.238, 5.552, 19.261], [3.152, 3.578, 19.25], [5.212, 1.605, 19.238], [7.273, 11.46, 19.212], [1.062, 9.496, 19.145], [7.318, 7.539, 19.209], [1.084, 5.55, 19.252], [7.307, 3.576, 19.229], [1.054, 1.6, 19.242], [5.216, 11.439, 21.199], [3.142, 9.491, 21.206], [5.227, 7.573, 21.199], [3.149, 5.573, 21.202], [5.234, 3.567, 21.205], [3.141, 1.59, 21.207], [1.057, 11.427, 21.202], [7.296, 9.498, 21.198], [1.071, 7.573, 21.194], [7.304, 5.56, 21.208], [1.064, 3.567, 21.201], [7.297, 1.592, 21.206], [3.156, 11.464, 23.184], [5.216, 9.506, 23.236], [3.142, 7.529, 23.188], [5.223, 5.55, 23.146], [3.153, 3.586, 23.165], [5.223, 1.608, 23.176], [7.305, 11.462, 23.176], [1.067, 9.491, 23.243], [7.295, 7.538, 23.191], [1.06, 5.548, 23.132], [7.3, 3.57, 23.193], [1.074, 1.603, 23.162]]}, "structure_relaxed_in_r2scan": {"lattice_angstrom": [[8.308, 0.0, 0.0], [0.0, 11.84, 0.0], [-4.176, -2.964, 42.638]], "species": ["Pd", "Pd", "Pd", "Pd", "Sn", "Sn", "Pd", "Sn", "Pd", "Sn", "Sn", "Sn", "Pd", "Pd", "Pd", "Pd", "Pd", "Pd", "Pd", "Pd", "Pd", "Pd", "Pd", "Pd", "As", "As", "As", "As", "In", "In", "In", "In", "Pd", "Pd", "Ga", "As", "Ga", "As", "Ga", "Ga", "As", "As", "As", "As", "As", "As", "In", "In", "In", "In", "Ga", "Ga", "Ga", "Ga", "As", "As", "As", "As", "As", "In", "As", "In", "As", "In", "As", "In", "Ga", "As", "Ga", "As", "Ga", "As", "Ga", "As", "As", "In", "As", "In", "As", "In", "As", "In", "Ga", "As", "Ga", "As", "Ga", "As", "Ga", "As", "As", "In", "As", "In", "As", "In", "As", "In", "Ga", "As", "Ga", "As", "Ga", "As", "Ga", "As", "As", "As", "As", "As", "In", "In", "In", "In", "Ga", "Ga", "Ga", "Ga", "As", "As", "As", "As", "As", "As", "In", "As", "As", "In", "In", "In", "Ga", "Ga", "Ga", "As", "Ga", "Ga", "As", "As", "Pd", "Pd", "Pd", "Pd", "Pd", "Pd", "Pd", "Pd", "Pd", "Pd", "Pd", "Pd", "Sn", "Sn", "Pd", "Pd", "Sn", "Pd", "Pd", "Pd", "Pd", "Sn", "Sn", "Sn", "Pd", "Pd", "Pd", "Pd", "Pd", "Pd", "Pd", "Pd", "Pd", "Pd", "Pd", "Pd", "Pd", "Sn", "Pd", "Sn", "Pd", "Sn", "Pd", "Sn", "Pd", "Sn", "Pd", "Sn", "Pd", "Pd", "Pd", "Pd", "Pd", "Pd", "Pd", "Pd", "Pd", "Pd", "Pd", "Pd"], "cartesian_positions_angstrom": [[5.226, 10.38, -17.488], [1.024, 10.416, -17.485], [5.232, 2.659, -17.484], [5.258, 6.56, -17.499], [3.166, 4.546, -17.527], [7.315, 4.583, -17.519], [1.128, 2.666, -17.45], [3.113, 8.541, -17.53], [1.055, 6.557, -17.456], [3.124, 0.643, -17.445], [7.284, 8.518, -17.489], [7.302, 0.626, -17.442], [5.197, 0.574, -15.619], [3.155, 6.554, -15.611], [1.05, 0.586, -15.546], [7.261, 6.548, -15.501], [3.091, 10.436, -15.5], [3.149, 2.632, -15.454], [7.329, 2.616, -15.572], [5.202, 4.578, -15.451], [5.175, 8.511, -15.391], [7.246, 10.507, -15.419], [0.99, 8.53, -15.362], [1.043, 4.679, -15.307], [5.111, 10.609, -13.914], [3.2, 4.786, -13.837], [0.898, 10.655, -13.807], [7.457, 4.903, -13.616], [5.369, 2.435, -13.748], [1.018, 2.523, -13.72], [3.029, 8.328, -13.606], [7.255, 8.455, -13.556], [3.212, 0.539, -13.442], [5.192, 6.424, -13.418], [0.079, 11.728, -11.514], [6.345, 1.39, -11.498], [8.279, 5.872, -11.417], [1.965, 1.471, -11.492], [4.343, 11.841, -11.38], [3.938, 5.803, -11.402], [2.017, 7.304, -11.382], [6.307, 7.35, -11.362], [8.281, 10.508, -9.339], [4.086, 10.506, -9.334], [4.239, 4.52, -9.338], [0.051, 4.557, -9.319], [6.324, 2.928, -9.377], [2.016, 8.893, -9.331], [2.13, 2.988, -9.335], [6.183, 8.965, -9.312], [4.168, 5.92, -7.27], [0.003, 11.851, -7.26], [4.155, 11.861, -7.251], [0.008, 5.926, -7.262], [6.234, 7.292, -7.285], [2.082, 1.368, -7.278], [6.238, 1.366, -7.276], [2.088, 7.281, -7.268], [0.0, 10.478, -5.193], [6.231, 8.88, -5.193], [0.0, 4.557, -5.193], [6.231, 2.96, -5.193], [4.154, 10.478, -5.193], [2.077, 8.88, -5.193], [4.154, 4.557, -5.193], [2.077, 2.96, -5.193], [0.0, 0.0, -3.116], [6.231, 7.283, -3.116], [0.0, 5.92, -3.116], [6.231, 1.363, -3.116], [4.154, 0.0, -3.116], [2.077, 7.283, -3.116], [4.154, 5.92, -3.116], [2.077, 1.363, -3.116], [0.0, 10.478, -1.038], [6.231, 8.88, -1.038], [0.0, 4.557, -1.038], [6.231, 2.96, -1.038], [4.154, 10.478, -1.038], [2.077, 8.88, -1.038], [4.154, 4.557, -1.038], [2.077, 2.96, -1.038], [0.0, 0.0, 1.038], [6.231, 7.283, 1.038], [0.0, 5.92, 1.038], [6.231, 1.363, 1.038], [4.154, 0.0, 1.038], [2.077, 7.283, 1.038], [4.154, 5.92, 1.038], [2.077, 1.363, 1.038], [0.0, 10.478, 3.116], [6.231, 8.88, 3.116], [0.0, 4.557, 3.116], [6.231, 2.96, 3.116], [4.154, 10.478, 3.116], [2.077, 8.88, 3.116], [4.154, 4.557, 3.116], [2.077, 2.96, 3.116], [0.0, 0.0, 5.193], [6.231, 7.283, 5.193], [0.0, 5.92, 5.193], [6.231, 1.363, 5.193], [4.154, 0.0, 5.193], [2.077, 7.283, 5.193], [4.154, 5.92, 5.193], [2.077, 1.363, 5.193], [0.01, 4.561, 7.26], [4.156, 4.562, 7.259], [8.297, 10.47, 7.259], [4.139, 10.468, 7.26], [6.221, 8.884, 7.278], [6.234, 2.966, 7.278], [2.066, 8.877, 7.282], [2.08, 2.952, 7.289], [-0.002, 5.941, 9.321], [4.155, 5.943, 9.32], [8.293, 11.82, 9.339], [4.158, 11.812, 9.344], [6.206, 1.336, 9.33], [2.057, 1.321, 9.349], [6.244, 7.298, 9.371], [2.09, 7.296, 9.38], [8.185, 4.55, 11.329], [4.086, 4.556, 11.334], [2.002, 2.951, 11.396], [0.057, 10.532, 11.467], [4.22, 10.542, 11.486], [6.254, 8.875, 11.476], [2.106, 8.887, 11.482], [6.146, 2.854, 11.469], [3.39, 5.333, 13.586], [7.517, 5.288, 13.604], [7.152, 1.756, 13.667], [2.977, 1.837, 13.641], [5.049, 11.322, 13.75], [0.804, 11.329, 13.74], [1.21, 7.634, 13.737], [5.371, 7.624, 13.735], [1.226, 5.494, 15.053], [0.964, 1.65, 15.036], [5.385, 5.496, 15.071], [5.113, 1.654, 15.104], [2.997, 11.521, 15.134], [3.25, 7.452, 15.154], [7.413, 7.44, 15.15], [7.15, 11.518, 15.238], [1.05, 9.473, 15.343], [5.221, 9.462, 15.344], [3.186, 3.592, 15.346], [7.323, 3.577, 15.386], [3.134, 9.512, 17.174], [7.293, 9.477, 17.206], [1.129, 7.406, 17.211], [1.095, 3.571, 17.242], [7.252, 1.589, 17.294], [5.276, 7.406, 17.218], [5.224, 3.591, 17.25], [5.122, 11.529, 17.217], [1.017, 11.544, 17.211], [3.192, 5.556, 17.314], [3.105, 1.589, 17.337], [7.353, 5.559, 17.32], [3.116, 11.429, 19.23], [5.224, 9.486, 19.139], [3.163, 7.554, 19.201], [5.234, 5.54, 19.281], [3.147, 3.572, 19.25], [5.208, 1.591, 19.239], [7.279, 11.447, 19.204], [1.062, 9.488, 19.126], [7.314, 7.539, 19.214], [1.085, 5.543, 19.275], [7.306, 3.566, 19.224], [1.054, 1.587, 19.254], [5.211, 11.417, 21.188], [3.138, 9.495, 21.211], [5.222, 7.578, 21.201], [3.142, 5.569, 21.206], [5.232, 3.55, 21.204], [3.137, 1.579, 21.21], [1.057, 11.395, 21.196], [7.284, 9.503, 21.194], [1.06, 7.591, 21.196], [7.296, 5.554, 21.213], [1.06, 3.557, 21.201], [7.287, 1.585, 21.207], [3.154, 11.452, 23.19], [5.203, 9.503, 23.246], [3.127, 7.526, 23.186], [5.218, 5.535, 23.137], [3.149, 3.58, 23.168], [5.216, 1.595, 23.172], [7.3, 11.446, 23.16], [1.063, 9.492, 23.264], [7.282, 7.553, 23.197], [1.05, 5.539, 23.125], [7.296, 3.565, 23.2], [1.069, 1.593, 23.146]]}}, {"contact_face": "(110)", "contact_strains_percent": [4.6, 3.8], "area_angstrom2": 73.8, "formula": "As39Ga18In22Pd44Sn12", "electron_barrier_eV": -0.04, "hole_barrier_eV": 0.56, "interface_energy_J_per_m2": 0.5, "k_mesh": [4, 4, 1], "largest_force_eV_per_angstrom": 0.089, "relaxation_settled": true, "thickest_mixed_layer_angstrom": 2.2, "contact_atoms": 56, "contact_atoms_over_3.6_angstrom_from_the_semiconductors": 30, "structure_from_the_learned_potential": {"lattice_angstrom": [[4.154, 5.92, 0.0], [-8.308, 5.92, 0.0], [-0.928, 1.189, 39.599]], "species": ["Pd", "Pd", "Pd", "Pd", "Pd", "Pd", "Sn", "Pd", "Sn", "Sn", "Pd", "Pd", "Pd", "Pd", "In", "Pd", "Pd", "Pd", "As", "Pd", "In", "In", "As", "As", "Pd", "In", "As", "Ga", "As", "Ga", "As", "Ga", "As", "As", "As", "In", "In", "In", "Ga", "Ga", "Ga", "As", "As", "As", "As", "In", "As", "In", "As", "In", "Ga", "As", "Ga", "As", "Ga", "As", "As", "In", "As", "In", "As", "In", "Ga", "As", "Ga", "As", "Ga", "As", "As", "In", "As", "In", "As", "In", "Ga", "As", "Ga", "As", "Ga", "As", "As", "As", "As", "In", "In", "In", "Ga", "Ga", "Ga", "As", "As", "As", "As", "In", "As", "As", "Pd", "In", "Pd", "Pd", "Pd", "Pd", "Pd", "Pd", "In", "Pd", "Sn", "Pd", "Pd", "Sn", "Sn", "Pd", "Pd", "Pd", "Pd", "Pd", "Pd", "Pd", "Sn", "Pd", "Sn", "Pd", "Sn", "Pd", "Pd", "Pd", "Pd", "Pd", "Pd", "Pd", "Sn", "Pd", "Sn", "Pd", "Sn"], "cartesian_positions_angstrom": [[-3.012, 8.21, -18.399], [-5.752, 7.187, -18.528], [-1.588, 4.21, -18.329], [3.897, 6.175, -18.312], [-0.216, 9.107, -18.324], [1.082, 5.19, -18.194], [-0.974, 6.779, -17.12], [-3.706, 5.651, -17.185], [0.472, 2.628, -17.002], [-2.376, 10.598, -16.96], [-5.077, 9.577, -16.97], [1.883, 7.789, -16.827], [-5.635, 7.112, -15.783], [-2.936, 8.033, -15.675], [1.663, 5.375, -15.556], [-1.645, 4.388, -15.518], [-0.003, 0.349, -15.475], [-4.449, 3.505, -15.472], [-3.548, 5.838, -14.717], [-0.476, 6.756, -14.508], [-2.228, 2.236, -14.073], [-5.944, 8.747, -13.734], [-0.013, 4.373, -13.548], [-3.975, 10.701, -13.496], [-5.538, 5.589, -13.39], [-1.879, 8.896, -13.35], [2.021, 7.314, -11.546], [0.016, 5.843, -11.47], [-6.287, 7.372, -11.462], [-4.219, 11.891, -11.369], [-2.08, 7.195, -11.383], [-4.225, 5.947, -11.321], [0.005, 4.544, -9.356], [-4.124, 10.51, -9.328], [-4.156, 4.535, -9.325], [-2.071, 2.955, -9.416], [-2.08, 8.865, -9.338], [-6.196, 8.93, -9.313], [0.003, 5.914, -7.272], [-4.155, 11.856, -7.251], [-4.149, 5.918, -7.253], [2.072, 7.295, -7.305], [-6.218, 7.284, -7.276], [-2.076, 7.275, -7.263], [-4.154, 4.557, -5.193], [-2.077, 8.88, -5.193], [-4.154, 10.478, -5.193], [-6.231, 8.88, -5.193], [0.0, 4.557, -5.193], [-2.077, 2.96, -5.193], [-4.154, 5.92, -3.116], [-2.077, 7.283, -3.116], [-8.308, 5.92, -3.116], [-6.231, 7.283, -3.116], [0.0, 5.92, -3.116], [2.077, 7.283, -3.116], [-4.154, 4.557, -1.038], [-2.077, 8.88, -1.038], [-4.154, 10.478, -1.038], [-6.231, 8.88, -1.038], [0.0, 4.557, -1.038], [-2.077, 2.96, -1.038], [-4.154, 5.92, 1.038], [-2.077, 7.283, 1.038], [-8.308, 5.92, 1.038], [-6.231, 7.283, 1.038], [0.0, 5.92, 1.038], [2.077, 7.283, 1.038], [-4.154, 4.557, 3.116], [-2.077, 8.88, 3.116], [-4.154, 10.478, 3.116], [-6.231, 8.88, 3.116], [0.0, 4.557, 3.116], [-2.077, 2.96, 3.116], [-4.154, 5.92, 5.193], [-2.077, 7.283, 5.193], [-8.308, 5.92, 5.193], [-6.231, 7.283, 5.193], [0.0, 5.92, 5.193], [2.077, 7.283, 5.193], [-4.11, 4.504, 7.186], [-0.014, 4.517, 7.257], [-4.177, 10.497, 7.276], [-2.087, 8.949, 7.217], [-6.232, 8.883, 7.27], [-2.053, 2.851, 7.388], [-4.077, 5.917, 9.158], [-0.082, 5.893, 9.28], [-4.132, 11.86, 9.318], [-2.079, 7.332, 9.266], [-6.177, 7.275, 9.418], [2.024, 7.241, 9.661], [-3.87, 4.366, 11.086], [2.021, 3.438, 11.182], [-0.399, 4.674, 11.454], [-3.19, 10.714, 11.48], [-2.151, 2.739, 11.673], [-2.151, 7.832, 11.804], [2.886, 5.899, 11.85], [-5.968, 6.851, 12.056], [-5.363, 4.256, 12.959], [-2.535, 5.331, 12.903], [0.279, 6.525, 13.015], [-4.348, 9.21, 13.055], [0.046, 1.952, 13.162], [-7.428, 5.658, 14.357], [-3.241, 2.945, 14.4], [-0.492, 4.158, 14.486], [-1.895, 7.805, 14.42], [-4.554, 6.732, 14.343], [2.214, 5.028, 14.405], [1.723, 2.467, 15.385], [-1.132, 1.511, 15.675], [-5.291, 4.335, 15.752], [-2.606, 5.406, 15.77], [0.232, 6.51, 15.84], [-3.908, 9.285, 15.799], [-4.708, 6.859, 17.065], [-7.404, 5.883, 17.069], [2.308, 4.91, 17.096], [-0.466, 3.946, 17.132], [-3.178, 2.964, 17.203], [-1.874, 7.868, 17.129], [-3.982, 9.339, 18.498], [-5.324, 4.419, 18.505], [-1.161, 1.418, 18.5], [1.522, 2.434, 18.282], [-2.548, 5.436, 18.511], [0.269, 6.377, 18.59], [-7.378, 5.904, 19.849], [2.288, 4.92, 19.877], [-0.492, 3.913, 19.861], [-3.234, 2.932, 19.952], [-1.837, 7.872, 19.812], [-4.631, 6.887, 19.742]]}, "structure_relaxed_in_r2scan": {"lattice_angstrom": [[4.154, 5.92, 0.0], [-8.308, 5.92, 0.0], [-0.947, 1.231, 39.608]], "species": ["Pd", "Pd", "Pd", "Pd", "Pd", "Pd", "Sn", "Pd", "Sn", "Sn", "Pd", "Pd", "Pd", "Pd", "In", "Pd", "Pd", "Pd", "As", "Pd", "In", "In", "As", "As", "Pd", "In", "As", "Ga", "As", "Ga", "As", "Ga", "As", "As", "As", "In", "In", "In", "Ga", "Ga", "Ga", "As", "As", "As", "As", "In", "As", "In", "As", "In", "Ga", "As", "Ga", "As", "Ga", "As", "As", "In", "As", "In", "As", "In", "Ga", "As", "Ga", "As", "Ga", "As", "As", "In", "As", "In", "As", "In", "Ga", "As", "Ga", "As", "Ga", "As", "As", "As", "As", "In", "In", "In", "Ga", "Ga", "Ga", "As", "As", "As", "As", "In", "As", "As", "Pd", "In", "Pd", "Pd", "Pd", "Pd", "Pd", "Pd", "In", "Pd", "Sn", "Pd", "Pd", "Sn", "Sn", "Pd", "Pd", "Pd", "Pd", "Pd", "Pd", "Pd", "Sn", "Pd", "Sn", "Pd", "Sn", "Pd", "Pd", "Pd", "Pd", "Pd", "Pd", "Pd", "Sn", "Pd", "Sn", "Pd", "Sn"], "cartesian_positions_angstrom": [[-2.982, 8.197, -18.396], [-5.72, 7.145, -18.569], [-1.554, 4.201, -18.322], [3.937, 6.129, -18.25], [-0.182, 9.079, -18.347], [1.114, 5.152, -18.216], [-0.96, 6.746, -17.164], [-3.69, 5.643, -17.243], [0.499, 2.628, -17.077], [-2.391, 10.577, -16.954], [-5.063, 9.519, -17.033], [1.896, 7.798, -16.853], [-5.606, 7.1, -15.812], [-2.883, 8.005, -15.694], [1.8, 5.373, -15.596], [-1.705, 4.422, -15.496], [0.022, 0.571, -15.326], [-4.436, 3.505, -15.517], [-3.621, 5.845, -14.754], [-0.36, 6.759, -14.599], [-2.148, 2.197, -14.08], [-6.029, 8.704, -13.732], [-0.01, 4.432, -13.58], [-4.032, 10.677, -13.458], [-5.599, 5.586, -13.39], [-1.86, 8.876, -13.387], [1.996, 7.334, -11.508], [-0.01, 5.869, -11.48], [-6.322, 7.373, -11.421], [-4.251, 11.894, -11.354], [-2.121, 7.204, -11.385], [-4.264, 5.933, -11.337], [-0.005, 4.563, -9.354], [-4.133, 10.51, -9.308], [-4.178, 4.544, -9.306], [-2.085, 2.973, -9.405], [-2.094, 8.856, -9.342], [-6.209, 8.937, -9.3], [-0.0, 5.916, -7.276], [-4.163, 11.855, -7.248], [-4.161, 5.923, -7.253], [2.069, 7.302, -7.3], [-6.232, 7.286, -7.266], [-2.081, 7.276, -7.256], [-4.154, 4.557, -5.193], [-2.077, 8.88, -5.193], [-4.154, 10.478, -5.193], [-6.231, 8.88, -5.193], [0.0, 4.557, -5.193], [-2.077, 2.96, -5.193], [-4.154, 5.92, -3.116], [-2.077, 7.283, -3.116], [-8.308, 5.92, -3.116], [-6.231, 7.283, -3.116], [0.0, 5.92, -3.116], [2.077, 7.283, -3.116], [-4.154, 4.557, -1.038], [-2.077, 8.88, -1.038], [-4.154, 10.478, -1.038], [-6.231, 8.88, -1.038], [0.0, 4.557, -1.038], [-2.077, 2.96, -1.038], [-4.154, 5.92, 1.038], [-2.077, 7.283, 1.038], [-8.308, 5.92, 1.038], [-6.231, 7.283, 1.038], [0.0, 5.92, 1.038], [2.077, 7.283, 1.038], [-4.154, 4.557, 3.116], [-2.077, 8.88, 3.116], [-4.154, 10.478, 3.116], [-6.231, 8.88, 3.116], [0.0, 4.557, 3.116], [-2.077, 2.96, 3.116], [-4.154, 5.92, 5.193], [-2.077, 7.283, 5.193], [-8.308, 5.92, 5.193], [-6.231, 7.283, 5.193], [0.0, 5.92, 5.193], [2.077, 7.283, 5.193], [-4.108, 4.506, 7.171], [-0.017, 4.523, 7.245], [-4.172, 10.502, 7.25], [-2.084, 8.946, 7.228], [-6.229, 8.888, 7.281], [-2.054, 2.852, 7.394], [-4.091, 5.893, 9.169], [-0.077, 5.885, 9.29], [-4.135, 11.861, 9.315], [-2.08, 7.309, 9.247], [-6.169, 7.256, 9.412], [2.029, 7.242, 9.634], [-3.858, 4.388, 11.098], [2.078, 3.435, 11.186], [-0.314, 4.658, 11.438], [-3.218, 10.648, 11.411], [-2.086, 2.784, 11.623], [-2.114, 7.839, 11.797], [2.88, 5.92, 11.845], [-6.09, 6.831, 12.045], [-5.378, 4.287, 12.961], [-2.477, 5.316, 12.915], [0.271, 6.534, 13.02], [-4.327, 9.196, 13.096], [-0.006, 1.945, 13.21], [-7.42, 5.669, 14.424], [-3.267, 2.943, 14.429], [-0.49, 4.164, 14.531], [-1.892, 7.819, 14.424], [-4.527, 6.723, 14.292], [2.215, 5.05, 14.402], [1.775, 2.478, 15.312], [-1.138, 1.522, 15.735], [-5.28, 4.333, 15.747], [-2.606, 5.424, 15.788], [0.25, 6.52, 15.852], [-3.886, 9.279, 15.836], [-4.74, 6.854, 17.027], [-7.432, 5.881, 17.096], [2.308, 4.903, 17.085], [-0.49, 3.962, 17.144], [-3.164, 2.973, 17.226], [-1.88, 7.864, 17.132], [-4.013, 9.323, 18.535], [-5.346, 4.41, 18.49], [-1.18, 1.403, 18.569], [1.491, 2.433, 18.243], [-2.551, 5.444, 18.529], [0.257, 6.378, 18.587], [-7.367, 5.903, 19.868], [2.274, 4.917, 19.84], [-0.496, 3.908, 19.847], [-3.238, 2.949, 19.958], [-1.832, 7.878, 19.804], [-4.642, 6.873, 19.698]]}}], "notes_on_the_results": {"notes": ["at electron barriers under 0.17 eV the Fermi level is inside r²SCAN's own conduction band, whose electrons may hold the barrier up", "in 2 of its 4 cells the two crystals have mixed, so the interface isn't abrupt: the barrier there is that of the mixed layer found, and not of the contact's own crystal and face, and the interface energy includes the heat of that reaction, as far as this thin cell and short search let it go", "the search could add or remove atoms at the chemical potentials given, as if from a reservoir, and the interface energy includes what that gained; had the two crystals been their only source, with pure elements left over or the alloy's proportions shifted, the same cells would give 0.87 J/m², or less if those elements reacted in turn", "the calculated gap is 0.2 to 0.4 eV narrower than the measured one"]}, "run_times": ["structure search with the learned potential PET-MAD, 4 runs (91 to 198 atoms): 511 to 1,139 s each on 16 vCPUs (AMD EPYC, Intel Xeon).", "r²SCAN relaxation in our DFT code, 2 runs (91 to 135 atoms): 115 to 231 s each on 16 vCPUs (Intel Xeon).", "r²SCAN single point in our DFT code (91 atoms): 506 s on 16 vCPUs (Intel Xeon).", "r²SCAN relaxation in our DFT code, 2 runs (182 to 198 atoms): 184 to 222 s each on 60 vCPUs (AMD EPYC).", "r²SCAN single point in our DFT code, 3 runs (135 to 198 atoms): 168 to 216 s each on 60 vCPUs (AMD EPYC)."]}